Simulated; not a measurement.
{"reaction": "TaCl4(NEtMe) → TaCl4 + NEtMe", "what": "Loss of NEtMe from tetrachloro(ethylmethylamido)tantalum as a radical, in the gas", "ligands": {"NEtMe": "ethylmethylamido"}, "about": "Each species is calculated as one uncharged molecule in vacuum, in its lowest form found, whatever its form in a real solid, liquid or vapour. Molecules are chosen to fill series, and some have never been made.", "series": ["Loss of X from TaCl4X as a radical, in the gas", "Loss of NEtMe from Ta(NEtMe)Z4 as a radical, in the gas"], "method": {"program": "The DFT code, in Gaussian basis sets, with all electrons and scalar relativity (X2C).", "structures": "Shapes, conformers and spins were searched with the learned potential OrbMol-v2. The lowest few of each spin were then relaxed in PBE0-D3(BJ), which also gave the harmonic vibrations. That used x2c-TZVPPall on C and H, and the energies' basis on other atoms.", "energies": "Single points on those structures, each with a search for lower electronic states, in x2c-TZVPPall (quadruple zeta from K on) with added diffuse functions, and with no counterpoise correction. Open shells are unrestricted, and so is a singlet where that lowers it. Each species has the spin that is lowest in ωB97M-V, which is the main method. ωB97M(2) is a double hybrid. Its second-order term can fail badly for a partly filled d shell, above all in the first row.", "CCSD(T)": "On restricted Hartree–Fock orbitals, in x2c-TZVPPall, plus MP2's change on going to x2c-QZVPPall with added diffuse functions. Hf to Hg instead have cc-pwCVTZ-PP and cc-pwCVQZ-PP, with core potentials. The valence is correlated, with any shells just under it, and the rest is frozen. It isn't extrapolated to a complete basis.", "thermal_terms": "An ideal gas at 1 bar, of rigid rotors with PBE0-D3(BJ)'s unscaled harmonic vibrations. The entropy of modes under about 100 cm⁻¹ is damped by Grimme's formula. Only one conformer counts, so entropies and free energies of floppy molecules are rough. All the methods share these terms, and the spin–orbit shift.", "charges_and_bond_orders": "Intrinsic charges and spin populations come from the DFT code's own form of intrinsic atomic orbitals, and bond orders are Wiberg–Mayer indices in similar orbitals.", "spin_orbit_coupling": "Its shift is that of self-consistent two-component PBE0, in a triple-zeta basis with spin–orbit core potentials on heavy atoms. A light degenerate radical has its first-order lowering instead, and a free F, Cl or Br atom has its hydride's shift plus that lowering (an atom's from the DFT code's built-in PBE atom)."}, "check_against_measurements": "This reaction counts as unchecked, as the check had too few cases like it. On 30 measured transition metals' bond enthalpies (nearly all to F, Cl or methyl, and none of them to Zr or Hf), ωB97M-V is off by a mean of 18 kJ/mol (4.8%), and passes the marks that were set beforehand.", "check_of_the_search": "Of 139 random reactions that were searched again, with 2.5 times the effort and other random starts, 0 of 263 species and 2 of 32 saddles came out over 4 kJ/mol lower. The largest fall in a barrier was 41 kJ/mol (13%). The reaction enthalpies moved by a mean of 0.1 kJ/mol (0.04%). That leaves out 1 whose repeat hadn't ended.", "products_less_reactants": {"enthalpy_at_298_K_kJ_per_mol": {"ωB97M-V": 298.3, "PBE0-D3(BJ)": 298.7, "r²SCAN-D4": 295.0, "ωB97M(2)": 322.4, "CCSD(T)": 320.4}, "agreement": "The 5 values agree on its sign. They span 27 kJ/mol, or 9% of ωB97M-V's.", "its_parts_kJ_per_mol": {"ωB97M-V electronic energy": 313.8, "spin–orbit shift": -2.6, "PBE0-D3(BJ) zero-point energy": -14.3, "heating to 298 K": 1.4}, "PBE0-D3(BJ)_entropy_at_298_K_J_per_mol_K": 191, "ωB97M-V_Gibbs_energy_at_1_bar_kJ_per_mol": {"298 K": 241, "500 K": 202, "700 K": 165}, "D3(BJ)_dispersion's_part_of_PBE0's_value_kJ_per_mol": 24.8}, "the_broken_bond_in_PBE0-D3(BJ)": {"ligand": "NEtMe", "distances_Å": {"Ta–N": 1.899}, "bond_order": 1.25, "relaxed_force_constant_N_per_m": 440, "ligand's_intrinsic_charge_e": -0.02, "ligand's_Bader_charge_e": -0.29, "electronic_energy_to_part_the_unrelaxed_fragments_kJ_per_mol": 435, "their_relaxation_afterwards_kJ_per_mol": {"the rest": -109, "the ligand": -12}}, "ceilings_on_the_rate": {"method": "A rough ceiling, as no path was searched: the equilibrium constant, times the rate at which the two products would rejoin if every collision of hard spheres 5 Å across did so, and at most kT/h. A barrier to rejoining, a change of spin or the need to line up makes the real rate lower, perhaps by powers of ten. It's the forward rate alone, in the high-pressure limit, so a small molecule at a reactor's pressure can be far slower, and a surface far faster. The rates aren't checked against measurements, and an error of 10 kJ/mol changes one 8-fold at 300 °C. The methods share their entropies, whose error can be tenfold too, and isn't in the spread.", "200 °C": {"log10_of_the_rate_per_s": {"ωB97M-V": -13.2, "PBE0-D3(BJ)": -13.2, "r²SCAN-D4": -12.8, "ωB97M(2)": -15.8, "CCSD(T)": -15.6}, "spread_across_methods_in_powers_of_ten": 3.0, "in_ωB97M-V": {"set_by": "the products' parting", "ΔH_kJ_per_mol": 296, "log10_of_the_prefactor_of_exp(−ΔH/RT)_per_s": 19.5}}, "300 °C": {"log10_of_the_rate_per_s": {"ωB97M-V": -7.5, "PBE0-D3(BJ)": -7.5, "r²SCAN-D4": -7.2, "ωB97M(2)": -9.7, "CCSD(T)": -9.5}, "spread_across_methods_in_powers_of_ten": 2.5, "in_ωB97M-V": {"set_by": "the products' parting", "ΔH_kJ_per_mol": 295, "log10_of_the_prefactor_of_exp(−ΔH/RT)_per_s": 19.4}}, "400 °C": {"log10_of_the_rate_per_s": {"ωB97M-V": -3.5, "PBE0-D3(BJ)": -3.5, "r²SCAN-D4": -3.3, "ωB97M(2)": -5.4, "CCSD(T)": -5.2}, "spread_across_methods_in_powers_of_ten": 2.1, "in_ωB97M-V": {"set_by": "the products' parting", "ΔH_kJ_per_mol": 294, "log10_of_the_prefactor_of_exp(−ΔH/RT)_per_s": 19.3}}}, "species": [{"species": "TaCl4(NEtMe)", "name": "tetrachloro(ethylmethylamido)tantalum", "formula": "C3H8Cl4NTa", "spin": "singlet", "starts_relaxed": {"by the learned potential": 32, "by DFT, until clearly higher": 2}, "in_PBE0-D3(BJ)": {"bonds_to_the_centre": [{"ligand": "Cl", "count": 2, "distances_Å": {"Ta–Cl": 2.338}, "bond_order": 0.88, "relaxed_force_constant_N_per_m": 189, "ligand's_intrinsic_charge_e": -0.36}, {"ligand": "Cl", "count": 2, "distances_Å": {"Ta–Cl": 2.309}, "bond_order": 0.95, "relaxed_force_constant_N_per_m": 190, "ligand's_intrinsic_charge_e": -0.32}, {"ligand": "NEtMe", "count": 1, "distances_Å": {"Ta–N": 1.899}, "bond_order": 1.25, "relaxed_force_constant_N_per_m": 440, "ligand's_intrinsic_charge_e": -0.02}], "angles_degrees": {"Cl–Ta–Cl": [87, 88, 142, 165], "Cl–Ta–N": [97, 109]}, "centre's_charge_e": {"intrinsic": 1.37, "Bader": 2.62}, "dipole_moment_D": 4.74, "highest_filled_level_eV": -7.98, "orbital_gap_eV": 5.05, "zero_point_energy_kJ_per_mol": 304.6, "entropy_at_298_K_J_per_mol_K": 505, "strongest_harmonic_infrared_bands_[cm⁻¹,km/mol]": [[356, 155], [383, 143], [918, 48], [1018, 85], [3036, 50]], "atoms_Å": "Ta 0.000 0.000 0.000; Cl -0.907 -2.127 0.344; Cl 1.806 -0.651 1.282; Cl -2.154 0.821 0.172; Cl 0.764 2.193 0.241; C -0.136 -2.141 -3.293; C -0.517 -0.761 -2.795; N 0.443 -0.215 -1.834; C 1.732 0.160 -2.388; H -0.055 -2.838 -2.458; H 0.809 -2.132 -3.836; H -0.906 -2.509 -3.972; H -0.595 -0.047 -3.624; H -1.499 -0.798 -2.319; H 2.371 0.590 -1.619; H 1.589 0.907 -3.175; H 2.239 -0.712 -2.808"}}, {"species": "TaCl4", "name": "tantalum tetrachloride", "formula": "Cl4Ta", "spin": "doublet", "⟨S²⟩_in_ωB97M-V": 0.752, "starts_relaxed": {"by the learned potential": 16, "by DFT, until clearly higher": 5}, "in_PBE0-D3(BJ)": {"bonds_to_the_centre": [{"ligand": "Cl", "count": 4, "distances_Å": {"Ta–Cl": 2.266}, "bond_order": 1.06, "relaxed_force_constant_N_per_m": 278, "ligand's_intrinsic_charge_e": -0.29}], "angles_degrees": {"Cl–Ta–Cl": [103, 124]}, "centre's_charge_e": {"intrinsic": 1.15, "Bader": 2.23}, "centre's_intrinsic_spin_population": 0.91, "dipole_moment_D": 0.0, "highest_filled_level_eV": -5.84, "orbital_gap_eV": 2.72, "zero_point_energy_kJ_per_mol": 12.6, "entropy_at_298_K_J_per_mol_K": 382, "strongest_harmonic_infrared_bands_[cm⁻¹,km/mol]": [[107, 7], [392, 58], [406, 204]], "atoms_Å": "Ta 0.000 0.000 0.000; Cl 0.661 -1.938 -0.971; Cl 1.082 1.975 -0.246; Cl 0.254 -0.437 2.209; Cl -1.998 0.399 -0.992"}}, {"species": "NEtMe", "name": "ethylmethylaminyl radical", "formula": "C3H8N", "smiles": "CC[N]C", "spin": "doublet", "⟨S²⟩_in_ωB97M-V": 0.754}], "run_times": ["search over shapes, conformers and spins, with the learned potential OrbMol-v2, 3 runs (5 to 17 atoms): 22 to 84 s each on 4 vCPUs (AMD EPYC, Intel Xeon).", "PBE0-D3(BJ) relaxations and vibrations, in the DFT code (17 atoms): 437 s on 8 vCPUs (AMD EPYC).", "single points in four functionals, with PBE0's charges and bond orders, in the DFT code (17 atoms): 121 s on 8 vCPUs (AMD EPYC).", "PBE0-D3(BJ) relaxations and vibrations, in the DFT code, 2 runs (5 to 12 atoms): 32 to 1,761 s each on 4 vCPUs (AMD EPYC).", "single points in four functionals, with PBE0's charges and bond orders, in the DFT code, 2 runs (5 to 12 atoms): 47 to 140 s each on 4 vCPUs (AMD EPYC).", "PBE0 single points without and with spin–orbit coupling, in the DFT code (17 atoms): 16 s on 8 vCPUs (AMD EPYC).", "CCSD(T) in a triple-zeta basis, and MP2 in a quadruple-zeta one, in the DFT code (17 atoms): 723 s on 32 vCPUs (AMD EPYC).", "PBE0 single points without and with spin–orbit coupling, in the DFT code, 2 runs (5 to 12 atoms): 33 to 47 s each on 4 vCPUs (AMD EPYC).", "CCSD(T) in a triple-zeta basis, and MP2 in a quadruple-zeta one, in the DFT code (5 atoms): 214 s on 16 vCPUs (AMD EPYC).", "CCSD(T) in a triple-zeta basis, and MP2 in a quadruple-zeta one, in the DFT code (12 atoms): 94 s on 8 vCPUs (AMD EPYC).", "PBE0-D3(BJ) single points of the two unrelaxed fragments, in the DFT code (5 atoms): 14 s on 8 vCPUs (AMD EPYC)."]}